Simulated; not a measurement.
{"formula": "Ta3Co8Al", "space_group": "P3m1", "property": "electric field gradients and quadrupole couplings", "method": {"name": "r²SCAN", "program": "dft", "known_error": "In our tests on 74 crystals, none a known magnet or with a U, 83 quadrupole couplings lay typically 10% from the measured ones, but small ones can be far off, and in four salts with nearly degenerate d orbitals Fe's Mössbauer splittings were mostly 1.6 to 3 times too large."}, "notes": ["The gradients are for atoms at rest. Vzz is the tensor's principal value of largest size. A coupling is the size of eQVzz/h, for the isotope's tabulated quadrupole moment Q (Stone, IAEA, INDC(NDS)-0833, 2021). A site's number counts its element's sites in the structure's order.", "Spin–orbit coupling is left out, which can move the gradients at and beside Ta. In our tests it moved some heavy elements' by next to nothing, and Bi's in Bi₂Se₃ by over half.", "The gradients are those of the magnetic state, whose order, uneven filling of the orbitals or slight distortion can give a site a gradient or an asymmetry that the structure's symmetry forbids. Where it makes a site's atoms differ, the largest is given. An NQR line leaves out the hyperfine field of that order, which would split it.", "The remaining notes are on the crystal's structure and ground state.", "r²SCAN puts the magnetic metals Cr, Fe and Co too low in energy beside many of their compounds, so one that has been made can seem unstable, most of all where that element is among its competing phases.", "r²SCAN can give a metal moments that are too large, or that the real one lacks, and can choose the wrong order."], "caution": "Some of these results are doubtful; see the notes after them.", "structure": {"cell": {"a": 4.74, "c": 7.787}, "sites": [["Ta", "1a", 0, 0, 0], ["Ta", "1a", 0, 0, 0.3753], ["Ta", "1b", "1/3", "2/3", 0.5039], ["Co", "1c", "2/3", "1/3", 0.4339], ["Co", "1c", "2/3", "1/3", 0.9341], ["Co", "3d", 0.496, 0.504, 0.1842], ["Co", "3d", 0.8368, 0.1632, 0.6888], ["Al", "1b", "1/3", "2/3", 0.8794]], "relaxed_in": "r²SCAN", "starting_structure": "a guess, made by putting other elements into another crystal's structure, and relaxing or resizing it with learned potentials"}, "values": {"sites": {"Ta1": {"Vzz_1e21_V_per_m2": -13.1, "asymmetry": 0.0, "isotope": "181Ta", "quadrupole_coupling_size_MHz": 1003, "highest_NQR_line_MHz": 215}, "Ta2": {"Vzz_1e21_V_per_m2": -3.36, "asymmetry": 0.0, "isotope": "181Ta", "quadrupole_coupling_size_MHz": 257, "highest_NQR_line_MHz": 55.2}, "Ta3": {"Vzz_1e21_V_per_m2": 14.0, "asymmetry": 0.0, "isotope": "181Ta", "quadrupole_coupling_size_MHz": 1076, "highest_NQR_line_MHz": 231}, "Co1": {"Vzz_1e21_V_per_m2": -2.13, "asymmetry": 0.0, "isotope": "59Co", "quadrupole_coupling_size_MHz": 21.6, "highest_NQR_line_MHz": 4.64}, "Co2": {"Vzz_1e21_V_per_m2": -4.13, "asymmetry": 0.0, "isotope": "59Co", "quadrupole_coupling_size_MHz": 41.9, "highest_NQR_line_MHz": 8.98}, "Co3": {"Vzz_1e21_V_per_m2": 1.88, "asymmetry": 0.81, "isotope": "59Co", "quadrupole_coupling_size_MHz": 19.1, "highest_NQR_line_MHz": 3.81}, "Co4": {"Vzz_1e21_V_per_m2": -4.39, "asymmetry": 0.43, "isotope": "59Co", "quadrupole_coupling_size_MHz": 44.6, "highest_NQR_line_MHz": 9.38}, "Al": {"Vzz_1e21_V_per_m2": 0.11, "asymmetry": 0.0, "Vzz_axis": "along c (towards a neighbouring Ta)", "isotope": "27Al", "quadrupole_coupling_size_MHz": 0.376, "highest_NQR_line_MHz": 0.113}}}, "ground_state": {"method": "r²SCAN", "program": "dft", "energy_above_hull_meV_per_atom": 100, "magnetic_order": "ferromagnetic", "kind_of_order_is_decided_in_this_method": false}, "notes_on_the_results": {"notes": ["By Löwdin's projections, Al's p orbital along the axis of Vzz holds 0.92 electrons, and the two across it 0.93 each on average. These counts move charge from anions to cations, so they compare only between sites with like neighbours, and to about 0.03 electron. In our tests an imbalance of under 0.2 electron followed the gradient poorly.", "At Ta1, Ta2, Ta3, Co1, Co2, Co3 and Co4, a coarser mesh of k-points may change the gradient by up to a quarter, or by 0.04 × 10²¹ V/m² where it is small.", "Where the asymmetry is near 1, Vzz's sign and axis say little.", "The remaining notes are on the crystal's structure and ground state.", "The magnetic order is undecided, since the lowest states are too close to rank with confidence."]}, "run_times": {"this_property": ["r²SCAN single point with electric field gradients, 2 runs (12 atoms, spin-polarised): 54 s (756 k-points) and 3.0 min (1,536 k-points) on 16 vCPUs.", "r²SCAN single point (12 atoms, 864 k-points, spin-polarised): 2.7 min on 16 vCPUs (Intel Xeon).", "Together these used 1.7 vCPU-hours."]}}